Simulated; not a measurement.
{"formula": "Cu3Au13", "space_group": "Amm2", "property": "plasma frequency and Fermi velocity", "method": {"name": "r²SCAN", "program": "The DFT code and BoltzTraP2 26.3.1", "known_error": "In our tests on 28 metals, its plasma frequencies missed the measured ones by 13% in the median and were mostly too high, most of all in the magnets Fe and FeSn, at 1.7 and 2.6 times the measured."}, "notes": ["BoltzTraP2 interpolated the bands from 6540 irreducible k-points. The sums over the Fermi surface are at 300 K, without spin–orbit coupling. The plasma frequency is Drude's, unscreened. All electrons are taken to have one mean free path λ, which isn't calculated. Correlations that make electrons heavier are left out."], "structure": {"cell": {"a": 7.916, "b": 8.095, "c": 8.251}, "sites": [["Cu", "2a", 0, 0, 0], ["Cu", "4c", 0.2529, 0, 0.2483], ["Au", "2a", 0, 0, 0.4948], ["Au", "2b", 0.5, 0, 0.0063], ["Au", "2b", 0.5, 0, 0.4956], ["Au", "4c", 0.2396, 0, 0.7527], ["Au", "4d", 0, 0.2285, 0.2438], ["Au", "4e", 0.5, 0.2441, 0.2508], ["Au", "8f", 0.2446, 0.2433, 0.9997]], "relaxed_in": "r²SCAN", "starting_structure": "a calculated one from the Alexandria database"}, "values": {"plasma_frequency_eV": 7.13, "rms_fermi_velocity_1e5_m_per_s": 11.0, "resistivity_times_mean_free_path_1e-16_ohm_m2": 11.1, "lowest_plasma_frequency_eV": 7.11, "highest_plasma_frequency_eV": 7.16, "resistivity_times_mean_free_path_along_best_axis_1e-16_ohm_m2": 11.0, "resistivity_times_mean_free_path_along_worst_axis_1e-16_ohm_m2": 11.1}, "ground_state": {"method": "r²SCAN", "program": "dft", "energy_above_hull_meV_per_atom": 19, "magnetic_order": "none"}, "notes_on_the_results": {"notes": ["The plasma frequency is 7.16 eV along b, 7.12 along a and 7.11 along c, with a root mean square of 7.13. On their own k-mesh, these sums have 0.27 states per eV and atom at the Fermi level.", "The resistivity times λ is 11.0 × 10⁻¹⁶ Ω m² along c, 11.1 along b and 11.1 along a, with a harmonic mean of 11.1."]}, "run_times": {"this_property": ["r²SCAN single point with band energies, 26 runs (16 atoms, 192 k-points): from 25 s (bands at 55 k-points) to 3.9 min (bands at 582 k-points) on 16 vCPUs, summing to 62 min.", "BoltzTraP2, band interpolation and Boltzmann transport, 5 runs (16 atoms, 8 bands): from 14 s (55 irreducible k-points) to 64 s (2,329 irreducible k-points) on 4 vCPUs (AMD EPYC), summing to 2.2 min.", "BoltzTraP2, band interpolation and Boltzmann transport (16 atoms, 8 bands, 6,540 irreducible k-points): 2.4 min on 32 vCPUs (Intel Xeon).", "Together these used 18 vCPU-hours."]}}